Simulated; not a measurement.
{"step": "NiCp(NO)* → Ni(Cp)* + NO*", "covered_by": "CH3*, 6 in the cell, or 6.4 a nm²", "abbreviations": {"Cp": "cyclopentadienyl, C5H5"}, "face": "NiAl(110)", "about": "Part of a network of reactions for the thermal atomic layer deposition of NiAl on itself. The slab was cut from the crystal at rev-vdW-DF2's lattice (a = 2.881 Å), and is 6.2 Å thick, with its lowest 50% of atoms held and Al and Ni outermost. In rev-vdW-DF2 it had the lowest surface energy of 8 endings of 5 low-index faces that aren't polar, each in its smallest cell, at chemical potentials midway between those of the film's equilibria with its two neighbouring solids. In rev-vdW-DF2's tests of this slab with Cl, CO and an adatom, a finer k-mesh than the energies' moved an energy of adsorption by up to 0.02 eV (1.2%), a wider cell (where the site was the same) by 0.01 eV (1.1%), and more held layers by 0.04 eV (2.9%), where the percentages are of those energies' mean size.", "method": "Plane-wave PAW DFT in our DFT code. rev-vdW-DF2 made the structures and vibrations, from starts that learned potentials proposed, and r²SCAN+rVV10, optB88-vdW and RPBE are single points on those structures. optB88-vdW is close kin to rev-vdW-DF2, so their agreement shows little. RPBE has no dispersion, so it binds large fragments too weakly, to the slab and to each other. A star marks what is adsorbed. Energies are electronic, with no zero-point energy unless they say so. PET-MAD ran with D3 dispersion. The slab is Al32Ni32, with its lowest 32 atoms held, in a cell of 0.94 nm² by 22.5 Å, with a dipole correction. Its k-mesh is 2×2 shifted for structures and 3×3 for energies, which are extrapolated from a Gaussian smearing of 0.2 eV. Each energy had a search for lower electronic states. rev-vdW-DF2's also tested for a magnet, and the other methods have spin only where it found one. In a bond or a structure the slab's atoms are marked (s) and the layer's (l), and z is from the slab's highest atom under the layer alone. Atoms count as bonded within 1.22 times the sum of their covalent radii plus 0.1 Å, and hollows of different stacking aren't told apart. Wavenumbers are with the slab held still, so by the reduced mass the stretch of a bond to one of its atoms is too low, by up to about half where that atom is much the lighter. The layer is held still too, so the stretch of a heavy atom's bond to one of its light atoms can be several times too low. The layer's copies are spectators, and whatever the equation names is added to them. Every structure has that same count, which stay whole on the slab but are arranged anew, and its energy is taken against the layer alone, as its own search arranged it, which needn't be the lowest way. What is added can squeeze the spectators into the rest of a small cell, which can cost more than on a wide face at this coverage. Only a metal atom that is added, bare or in a complex, may bond to spectators, and not if one of its ligands is their like. Any other bond to one counts as another species, and so as another step. Whether such a layer would form, or last at a process's temperature, isn't tested here. Each reactant and product is at its lowest found, in a cell of its own with the whole layer. But NiCp(NO)* was sought by landing the free molecule, so a lower form may lie behind a barrier. A path may pass through such a form, and the values still count from the given one.", "the_layer_alone_in_rev-vdW-DF2": {"copies_by_their_bonds": {"C to 1 Al and 2 Ni": 4, "C to 1 Al": 2}}, "search": "The learned potential PET-MAD began 18 scans and 40 guesses with the bonds half made, tried tops in 64 further arrangements of the spectators, and refined the lowest. DFT tried 3 of its lowest paths, and a lower one may exist. Moves between sites, of the spectators too, are taken to be faster than the step.", "known_errors": ["Against 15 barriers of small molecules on Ru, Rh, Ir and NiAl, derived from measurements (three are those of functionals that match molecular beams, one of them RPBE), the mean absolute error was 0.41 eV (46% of the mean size) in rev-vdW-DF2, 0.50 (55%) in r²SCAN+rVV10, 0.35 (39%) in optB88-vdW and 0.16 (18%) in RPBE. On average rev-vdW-DF2 put the 7 from the gas 0.56 eV (77%) too low, the 5 splittings on the surface 0.29 eV (31%) too low and the 3 recombinations 0.28 eV (22%) too high. In rev-vdW-DF2, 29 differences between them of over 0.2 eV (0.87 on average) were 58% off, and 86% had the right sign. So rev-vdW-DF2 missed our pass mark (0.2 eV and 25%, with differences under 50% off and 85% right in sign). RPBE met it. Trends between faces are barely tested. No measured case had a halogen, a precursor or a large ligand, or was on Mo or a silicide.", "In all 26 whole reactions that were checked against tabulated enthalpies (of metal halides, carbonyls and RuO₄), all four methods put the way from the gaseous precursor to the film too far uphill, by a mean 1.6 to 1.9 eV a molecule (47% to 57% of the mean size). Their spread doesn't show this error, and how it's shared among the steps is unknown.", "That check is of clean faces. Among spectators only two values were checked, water's binding among O on Ru and CO's barrier to burning among O on Rh (with 0.44 of a layer, against the measured 0.5), and the mean absolute error was 0.18 eV (20% of the mean size) in rev-vdW-DF2, 0.33 (37%) in r²SCAN+rVV10, 0.18 (21%) in optB88-vdW and 0.27 (30%) in RPBE. These are too few for a pass.", "A lower arrangement may exist. A fragment that is no step's reactant has seldom had such a start.", "Of 161 random states and tops on covered faces, a search twice as long from another seed found one lower by over 0.1 eV for 29 (18%), by 1.12 eV at most, and only a higher one for 25. It found one for 1 of the 2 that had none.", "In 14 random cases with no spin in the narrower cells, VASP's r²SCAN+rVV10 gave the saddles' heights over their two ends within 0.008 eV of this program's on average (1.0% of their mean size), and 0.04 eV at worst."], "outcome": "The top is a saddle that was converged on DFT's forces, with a negative curvature along its mode. DFT relaxations from its two sides gave the structures before and after it. Those could stop at 0.05 eV/Å, so either may be a shelf and no true minimum.", "top_above_the_reactants_eV": {"covered": {"rev-vdW-DF2": 0.79, "r²SCAN+rVV10": 0.82, "optB88-vdW": 0.79, "RPBE": 0.86, "range": "0.07 eV, 9% of their mean size (0.03 eV without RPBE)"}, "clean": {"rev-vdW-DF2": 0.6, "r²SCAN+rVV10": 0.63, "optB88-vdW": 0.61, "RPBE": 0.66}}, "top_above_the_free_molecule_eV": {"covered": {"rev-vdW-DF2": -0.85, "r²SCAN+rVV10": -1.12, "optB88-vdW": -1.11, "RPBE": 1.34, "range": "2.46 eV, 223% of their mean size (0.27 eV without RPBE)", "signs": "differ, but only by RPBE's"}, "clean": {"rev-vdW-DF2": -1.51, "r²SCAN+rVV10": -1.87, "optB88-vdW": -1.62, "RPBE": 0.08}}, "rise_of_the_top_from_the_clean_face_eV": {"rev-vdW-DF2": 0.66, "r²SCAN+rVV10": 0.76, "optB88-vdW": 0.51, "RPBE": 1.25, "range": "0.74 eV, 93% of their mean size (0.25 eV without RPBE)", "signs": "agree"}, "entrance": "PET-MAD pressed the molecule through the layer onto the slab and lifted it off in several ways, and DFT relaxed only the highest point of the lowest one or two, with the height of its centre held and springs that keep its bonds from stretching far, which can raise it. A point whose layer then moved by over 0.8 Å is passed over, so the easiest way in may be lower. It lay 5.2 Å from the slab, and at -0.22 eV against the free molecule in rev-vdW-DF2. So no clear barrier over the gas was seen, but the potential may hide one further in.", "rates": {"about": "By transition-state theory, at kT/h over the highest in free energy of the top and the two sides, with no tunnelling, diffusion or count of equivalent paths. Where two fragments meet, a constant is per site, and is to be multiplied by both coverages. The adsorbate's atoms vibrate harmonically on a rigid slab, with imaginary modes and those under 50 cm⁻¹ raised to that, which understates the entropy of what is loosely bound. They leave out the layer's own vibrations and the entropy of its arrangements. The products apart have no energy here, so no rise to them is counted.", "°C": [200, 300, 400], "forward": {"rev-vdW-DF2_zero_point_change_to_the_top_eV": -0.03, "rev-vdW-DF2_prefactor_over_the_top_at_300_°C_per_s": "5.5e+12", "log10_rate_constant_per_s": {"rev-vdW-DF2": [4.6, 6.1, 7.1], "r²SCAN+rVV10": [4.3, 5.8, 6.9], "optB88-vdW": [4.7, 6.1, 7.1], "RPBE": [3.9, 5.5, 6.6], "range": [0.8, 0.6, 0.5], "range_without_RPBE": [0.4, 0.3, 0.2]}}, "from_the_gas": {"about": "Of an ideal gas that is trapped at every collision, and then either leaves or takes this step, on 15 sites a nm². It assumes a free way to where the path begins, which may be a ready hole in the layer, so the real chance may be orders of magnitude lower.", "collisions_per_site_and_s_at_10_Pa": [6500.0, 5900.0, 5500.0], "log10_chance_per_collision_if_the_way_in_is_free": {"rev-vdW-DF2": [0.0, 0.0, 0.0], "r²SCAN+rVV10": [0.0, 0.0, 0.0], "optB88-vdW": [0.0, 0.0, 0.0], "RPBE": [-19.8, -17.2, -15.4], "range": [19.8, 17.2, 15.4], "range_without_RPBE": [0.0, 0.0, 0.0]}}}, "in_rev-vdW-DF2": {"apart": {"NiCp(NO)*": "Ni to 1 Al and 1 Ni; N to 1 Al and 1 Ni; O to 1 Al and 1 Ni"}, "along_the_path": {"before": {"eV_against_the_top_on_the_structures_mesh": -0.57, "parting_Ni1–N12_Å": 1.87, "bonded": "Ni to 1 Al and 1 Ni; N to 1 Al and 1 Ni; O to 1 Al and 1 Ni"}, "top": {"eV_against_the_top_on_the_structures_mesh": 0.0, "parting_Ni1–N12_Å": 2.74, "bonded": "Ni to 1 Al and 2 Ni; N to 1 Al and 1 Ni; O to 1 Al and 1 Ni"}, "after": {"eV_against_the_top_on_the_structures_mesh": -0.07, "parting_Ni1–N12_Å": 3.35, "bonded": "Ni to 1 Al and 2 Ni; N to 2 Al and 2 Ni; O to 1 Al and 1 Ni"}}, "at_the_top": {"bonds_to_the_slab_Å": {"Ni1–Al(s)": [2.35], "Ni1–Ni(s)": [2.4, 2.72], "N12–Ni(s)": [1.84], "N12–Al(s)": [1.92], "O13–Al(s)": [1.9], "O13–Ni(s)": [1.99]}, "own_bonds_Å": {"Ni1–C2": 2.25, "Ni1–C4": 2.17, "C2–C4": 1.42, "Ni1–C6": 2.09, "C4–C6": 1.43, "Ni1–C8": 2.12, "C6–C8": 1.44, "Ni1–C10": 2.22, "C2–C10": 1.41, "C8–C10": 1.43, "N12–O13": 1.43}, "bader_charge_e": -1.99, "bader_charges_e": {"Ni1": -0.04, "C2": -0.08, "C4": -0.1, "C6": -0.11, "C8": -0.12, "C10": -0.1, "N12": -0.78, "O13": -0.88}, "work_function_eV": {"the_layer_alone": 3.91, "with_it": 4.28}, "wavenumbers_cm-1": "47 74 98 114 135 152 216 222 245 330 349 384 413 522 556 558 766 774 783 791 806 808 860 876 993 997 1035 1046 1117 1240 1323 1327 1405 1418 3135 3136 3147 3154 3162", "to_the_nearest_spectators_Å": ["H5–H(l) 1.95", "H9–H(l) 1.98", "H7–H(l) 2.03"], "structure_Å": "Ni1 0.00 0.00 1.68; C2 -0.27 1.01 3.67; H3 -0.66 2.01 3.84; C4 1.10 0.71 3.42; H5 1.90 1.44 3.39; C6 1.21 -0.70 3.23; H7 2.13 -1.26 3.09; C8 -0.10 -1.26 3.38; H9 -0.35 -2.32 3.38; C10 -1.01 -0.19 3.66; H11 -2.07 -0.30 3.84; N12 0.23 2.58 0.81; O13 1.64 2.75 0.95; Al(s) 0.93 -0.94 -0.26; Ni(s) -1.59 -0.87 -0.35; Ni(s) -0.19 1.24 -0.37; Al(s) -0.71 3.81 -0.33; Al(s) 2.43 1.48 -0.23; Ni(s) 1.83 4.03 -0.56; H(l) 3.03 1.03 1.86; H(l) -0.33 -3.42 1.73; H(l) 3.29 -2.77 2.39"}}, "notes": ["In RPBE the reactant lies above the free molecule at this structure, so barriers and rates from that state mean little there."], "doubts": ["Some of these results are doubtful; see the notes after them."], "notes_on_the_results": {"doubts": ["On a rigid slab the saddle has no imaginary mode, so its lowest one is left out of the rates."]}, "run_times": ["a search for a fragment's layers with the learned potential PET-MAD (128 atoms): 3,520 s on 16 vCPUs (AMD EPYC).", "anneals by molecular dynamics, and relaxations with a learned potential, and not DFT (88 atoms): 112 s on one shared H100.", "relaxations with a learned potential, and not DFT (88 atoms): 1 s on one shared H100.", "rev-vdW-DF2 relaxation of a slab in our DFT code, 5 runs (88 atoms): 38 to 156 s each on 16 vCPUs (AMD EPYC, Intel Xeon).", "rev-vdW-DF2 single point on a slab in our DFT code, with a search for lower electronic states, 2 runs (88 atoms): 23 to 203 s each on 16 vCPUs (AMD EPYC, Intel Xeon).", "a search for a fragment's poses with the learned potential PET-MAD (77 atoms): 997 s on 16 vCPUs (AMD EPYC).", "a search for a step's saddles with the learned potential PET-MAD, 2 runs (77 to 101 atoms): 681 to 1,425 s each on 16 vCPUs (AMD EPYC, Intel Xeon).", "a search for a fragment's poses among spectators with the learned potential PET-MAD (101 atoms): 1,146 s on 16 vCPUs (AMD EPYC).", "rev-vdW-DF2 search for a saddle and its ends in our DFT code, with the learned potential PET-MAD choosing the steps (101 atoms): 2,526 s on 16 vCPUs (Intel Xeon).", "r²SCAN+rVV10 single point on a slab in our DFT code, with a search for lower electronic states, 2 runs (88 to 101 atoms): 76 to 79 s each on 16 vCPUs (AMD EPYC).", "optB88-vdW single point on a slab in our DFT code, with a search for lower electronic states, 2 runs (88 to 101 atoms): 31 to 34 s each on 16 vCPUs (AMD EPYC).", "RPBE single point on a slab in our DFT code, with a search for lower electronic states, 2 runs (88 to 101 atoms): 25 to 34 s each on 16 vCPUs (AMD EPYC).", "rev-vdW-DF2 single point on a slab in our DFT code, with a search for lower electronic states (101 atoms): 136 s on 32 vCPUs (AMD EPYC).", "rev-vdW-DF2 force constants of an adsorbate by finite differences in our DFT code, 3 runs (101 atoms): 829 to 1,482 s each on 16 vCPUs (Intel Xeon)."]}